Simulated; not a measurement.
{"formula": "FeCoNi2", "space_group": "P4/mmm", "property": "magnetic ground state among collinear orders", "method": {"name": "r²SCAN", "program": "dft", "known_error": "On metals of V to Ni other than oxides and halides in our tests, it told rightly whether a magnet has a net moment or is an antiferromagnet in 82 of 96, made strong magnets' net moments 14% too large on average, and gave moments to 13 of 22 that have no magnetic order. Its competing phases and elements may have used any of our builds. Put on one zero, their energies agreed within 0.13 meV per atom in nine of ten, but about one magnetic run in fifty ended in another state."}, "notes": ["The moments are spins alone, and a site's is that within a sphere whose radius is about 0.4 of its atom's shortest bond.", "Moments that are too large can reverse the polarisation's sign, as they do in iron.", "r²SCAN puts the magnetic metals Cr, Fe and Co too low in energy beside many of their compounds, so one that has been made can seem unstable, most of all where that element is among its competing phases.", "In our tests r²SCAN made most magnetic metals' net moments too large, a few by over half. A weak moment can be several times too large, and even a large one may not be real."], "caution": "Some of these results are doubtful; see the notes after them.", "values": {"magnetic_order": "ferromagnetic", "kind_of_order_is_decided_in_this_method": true, "net_moment_μB_per_formula_unit": 5.98, "magnetisation_T": 1.6, "site_moments_μB": {"Fe": 3.04, "Co": 1.86, "Ni": 0.74}, "spin_polarisation_at_fermi_level_percent": -54, "list_of_orders": [{"order": "parallel spins", "energy_meV_per_magnetic_atom": 0}, {"order": "spins opposed in none of the Co–Fe pairs at 2.46 Å, none of the Fe–Fe pairs at 3.48 Å and half at 3.59 Å", "energy_meV_per_magnetic_atom": 59}, {"order": "spins opposed in none of the Co–Fe pairs at 2.46 Å, none of the Fe–Fe pairs at 3.48 Å and all at 3.59 Å", "energy_meV_per_magnetic_atom": 130}, {"order": "spins opposed in all of the Co–Fe pairs at 2.46 Å, none of the Fe–Fe pairs at 3.48 Å and all at 3.59 Å (1.3 μB on Co)", "energy_meV_per_magnetic_atom": 235}]}, "structure": {"cell": {"a": 3.482, "c": 3.584}, "sites": [["Fe", "1a", 0, 0, 0], ["Co", "1c", 0.5, 0.5, 0], ["Ni", "2e", 0, 0.5, 0.5]], "relaxed_in": "r²SCAN", "starting_structure": "a calculated one from the Alexandria database"}, "ground_state": {"method": "r²SCAN", "program": "dft", "energy_above_hull_meV_per_atom": 23}, "notes_on_the_results": {"notes": ["By their coarse meshes of k-points, the list's energies can be several meV off.", "The polarisation is averaged over about 0.1 eV, and is negative since it favours the minority spin.", "This is the lowest state found from 12 collinear starts. The list's distances and energies, per Fe or Co or Ni atom, are from rougher runs with fewer k-points, on the structure relaxed from parallel spins. With the two compared states relaxed and with the full k-points, the best other state of short period (spins opposed in none of the Co–Fe pairs at 2.46 Å, none of Fe–Fe at 3.48 Å and all at 3.59 Å) lies 127 meV per Fe or Co or Ni atom higher. An order that turns over less often, as with two layers up and two down, or unevenly, as with one spin in four, lies closer to parallel spins, at +59 meV per Fe or Co or Ni atom in the rougher runs, but isn't counted as the best other state. The list leaves out further states, from +186 up."]}}